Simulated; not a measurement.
{"formula": "Mg5CrS6", "space_group": "C2/m", "property": "band gap", "method": {"name": "HSE06, without phonons or spin–orbit coupling", "program": "dft", "known_error": "In our tests on 44 magnetic insulators of 3d metals, HSE06 missed the measured gap, mostly an edge of absorption, by 0.7 eV on average, and was usually too wide."}, "notes": ["Whether the gap is direct is judged in the zone of the magnetic cell, which is twice as large as the crystal's primitive cell and folds its bands.", "HSE06 can open a false gap in a magnetic chalcogenide, pnictide or intermetallic compound of V, Cr, Fe, Co or Ni that is really a metal, or make a real gap far too wide: in one of our tests three times the measured one.", "The remaining notes are on the crystal's structure and ground state.", "r²SCAN can choose the wrong magnetic order, or give one to a crystal that really has none.", "r²SCAN puts the magnetic metals Cr, Fe and Co too low in energy beside many of their compounds, so this crystal's energy above the hull may be too high."], "values": {"band_gap_eV": 2.08, "gap_type": "indirect", "least_direct_gap_eV": 2.17}, "structure": {"cell": {"a": 6.326, "b": 11.064, "c": 6.323, "beta": 108.52}, "sites": [["Mg", "2a", 0, 0, 0], ["Mg", "4g", 0, 0.333, 0], ["Mg", "4h", 0, 0.1685, 0.5], ["Cr", "2d", 0, 0.5, 0.5], ["S", "4i", 0.2589, 0, 0.7412], ["S", "8j", 0.2544, 0.3337, 0.7524]], "relaxed_in": "r²SCAN", "starting_structure": "a calculated one from the Alexandria database"}, "ground_state": {"method": "r²SCAN", "program": "dft", "energy_above_hull_meV_per_atom": 34, "band_gap_eV": 0.47, "magnetic_order": "antiferromagnetic"}, "run_times": {"this_property": ["HSE06 single point with band energies (24 atoms, 24 k-points, bands at 6 k-points, spin-polarised): 78 s on 16 vCPUs (AMD EPYC)."]}}